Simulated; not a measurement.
{"formula": "BaGeMoO5", "space_group": "C2/c", "property": "refractive index and optical absorption", "method": {"name": "r²SCAN+U by independent particles, moved to HSE06's gap, without excitons, local fields, phonons or spin–orbit coupling", "program": "our DFT code", "known_error": "We have no test on magnets, and in our tests on 54 other crystals with direct gaps over 1.2 eV, it missed the refractive index measured below the gap by 3% on average."}, "notes": ["In a magnet one shift for all transitions is crude, and those within an ion's own shell, which colour many such crystals, are missing.", "The onsets share the error of HSE06's gap. In our one test on a magnet of a 4d or 5d metal HSE06's gap was about 2 eV wider than the measured one, and in 44 magnetic insulators of 3d metals it missed by 0.7 eV on average.", "The remaining notes are on the crystal's structure and ground state.", "In r²SCAN+U, our DFT code puts Mo₂O₃, of which our lists have no measured sample, 0.2 eV per Mo below a mixture of Mo and MoO₂, with the metal at its fitted energy. VASP, whose U acts on other orbitals, puts it 0.1 eV above. So the energy of a reaction in which trivalent Mo changes its valence is unsure by a few tenths of an eV per Mo, which can bear on the energy above the hull.", "The gap in r²SCAN+U may be too narrow, but a U on Mo or W can also open a gap in a crystal that is really a metal.", "r²SCAN+U can choose the wrong magnetic order, or give one to a crystal that really has none."], "caution": "Some of these results are doubtful; see the notes after them.", "values": {"refractive_index_at_long_wavelengths": 2.55, "electronic_permittivity": 7.13, "refractive_index_at_589_nm": 1.53, "refractive_index_at_589_nm_by_polarisation": {"along c": 0.5, "perpendicular to the bc plane": 2.04, "along b": 2.04}, "birefringence_at_long_wavelengths": 1.706, "birefringence_at_589_nm": 1.54, "abbe_number": null, "onset_of_direct_absorption_at_1_per_μm_eV": 1.23, "onset_above_band_gap_eV": 0.01, "onset_of_direct_absorption_at_10_per_μm_eV": 1.23, "direct_absorption_at_589_nm_per_μm": 13, "efficiency_of_an_ideal_solar_cell_0.5_μm_thick_by_direct_absorption_percent": 31.0}, "structure": {"cell": {"a": 7.055, "b": 9.512, "c": 7.465, "beta": 114.05}, "sites": [["Ba", "4e", 0, 0.3343, 0.25], ["Ge", "4e", 0, 0.6913, 0.25], ["Mo", "4a", 0, 0, 0], ["O", "4e", 0, 0.0495, 0.25], ["O", "8f", 0.0929, 0.2066, 0.6061], ["O", "8f", 0.1937, 0.4231, 0.9084]], "relaxed_in": "r²SCAN+U (U = 2.7 eV on Mo)", "starting_structure": "a calculated one from the Alexandria database"}, "ground_state": {"method": "r²SCAN+U", "program": "our DFT code", "energy_above_hull_meV_per_atom": 14, "magnetic_order": "antiferromagnetic"}, "notes_on_the_results": {"notes": ["Every transition is moved up by 0.35 eV, which makes the least direct gap 1.23 eV, as in HSE06. That is also its band gap, to within 0.02 eV.", "The transition across r²SCAN+U's least direct gap is allowed: its Kane energy 2|p|²/m is 1.64 eV, as a mean over polarisations. That is summed over the 2 transitions within about 0.03 eV of the lowest. Another strong transition lies only 0.07 eV higher, and isn't counted.", "Some polarisation reaches 1 per μm at 1.23 eV, but from 2.97 to 3.13 eV none does, and only at 3.20 eV do they all. The first polarisation lies along c and the last at 10° from c, 10° apart. In between, the strongest absorption falls back to 0.36 per μm, at 3.06 eV.", "Up to 8 eV, the mean ε₂, smoothed by 0.1 eV, has peaks of 18 at 1.3 eV and 1.4 at 4.3 eV.", "Light of 589 nm lies above the direct gap, so the index there is the real part of a complex one, which we haven't tested and which can change fast with the wavelength. The mean index doesn't rise from 656 nm to 486, where it is 1.57 and 1.52, so it has no Abbe number.", "The mean indices, the absorption, its onsets and the efficiency are from n and k averaged over the three principal polarisations, whose permittivities are the eigenvalues of the complex tensor. The electronic permittivity is the mean of those eigenvalues in the static limit, and so needn't be the mean index squared. At 589 nm the three polarisations have indices of 0.50, 2.04 and 2.04, and coefficients 4πk/λ of 39, 0.18 and 0.26 per μm. The onsets that are given for single polarisations are for linear ones, which needn't be these. Where the polarisations differ much, a real film or powder can be far from their mean, depending on its grains' size and orientation. For the first polarisation, ε₁ is negative, and a flat face would reflect 64% of the light, so the coefficient says how fast light dies away inside the crystal, and not how much of a beam is absorbed. Strong transitions at lower photon energies push at least one polarisation's ε₁ near or below zero there. Local fields and those transitions' lifetimes would move and weaken that resonance, so the values at this wavelength are only rough.", "Sunlight (AM1.5G) offers 39.3 mA/cm² above the band gap of 1.21 eV, of which a film 500 nm thick on a mirror, with no reflection at its front, absorbs 36.7. With only the radiative loss of a perfect absorber with that gap, a film's efficiency would be 31.0%.", "HSE06 can hold up moments and open a false gap in a compound of a 4d or 5d metal that is really a metal, as many ruthenates and molybdates are."]}, "run_times": {"this_property": ["Our DFT code, HSE06 single point with band energies, 2 runs (32 atoms, 20 k-points, bands at 11 k-points, spin-polarised): 2.9 to 3.1 min each on 16 vCPUs (Intel Xeon).", "Our DFT code, PBEsol+U single point, 2 runs (32 atoms, 8 k-points, spin-polarised): 17 to 21 s each on 4 vCPUs (Intel Xeon).", "Our DFT code, PBEsol+U search for the lowest filling of the orbitals (32 atoms, 8 k-points, spin-polarised, light settings): 3.0 min on 4 vCPUs (Intel Xeon).", "Our DFT code, r²SCAN+U single point with independent-particle optics (32 atoms, 90 k-points, 273 bands, k·p interpolation between the k-points, spin-polarised): 3.8 min on 16 vCPUs (Intel Xeon).", "Our DFT code, r²SCAN+U single point with independent-particle optics (32 atoms, 90 k-points, 1 k-point for the optics, 82 empty bands, spin-polarised): 75 s on 16 vCPUs (Intel Xeon).", "Together these used 3.2 vCPU-hours."]}}